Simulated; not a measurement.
{"material": "amorphous SiO₂/largely crystalline HfO₂ with an oxide layer of 50% Dy and 50% Zr, at 10.9×10¹⁴ cations/cm²", "family": "thinner and thicker dipole layers between amorphous silica and largely crystalline hafnia", "design": {"dopant": "Dy", "codopant": "Zr", "share": 50, "cations": 12}, "added_cations_1e14_per_cm2": {"Dy": 5.44, "Zr": 5.44}, "method": "Learned potentials made this structure. NEP89 quenched the two films, and PET-MAD relaxed them, and then, with every mass set to 25 u, melted the middle of the stack at 5000 K, held it at 3200 K for 4.5 ps, cooled it to 1400 K in 9 ps and then to 100 K, and relaxed it. r²SCAN in our DFT code at 500 eV (PAW, Γ point, dipole correction) then relaxed it for up to 12 steps, towards 0.12 eV/Å. Atoms tagged 0 stayed where the potentials put them, and those tagged 2 moved as one body. The undoped stacks' and crystalline oxides' values were calculated beforehand in our DFT code, with the same PAW files. A threshold shift is the vacuum step of a blank, which is the same stack with a layer of HfO₂, less this stack's. The learned potential is poor for open 4f shells, so it melted Y in place of Dy, and only the DFT relaxation tells the two apart. There Dy is trivalent, with its 4f electrons held in the core, so their levels are left out of the gap. The blank's layer has as many cations as this one. What HSE06 adds to the blank is taken from a blank with eight. No cell was tested for whether bonds still join the silica to the hafnia.", "check_against_measurements": "At this dose the method failed its check. With La, Al and Y, mean shifts from the blank were 0.37 V off, where predicting no shift gives 0.29, though the three came out in the measured order. From the stack with no layer, which wasn't the check's zero, they were 0.20 V off. The measured values were interpolated or scaled from other doses, and the other elements and quantities are unchecked at this one. Measured with Dy alone, in other stacks: about −0.25 V from a 1 nm cap, of which an unknown share reached the interface (Van Elshocht et al., Journal of Vacuum Science and Technology B 27, 209, 2009). No measured shift was compared for Zr.", "limits": "There is no silicon channel, gate metal or fixed charge, and the layer was put at the interface by hand. The potentials have no explicit long-range electrostatics. PET-MAD's energies favour large dipoles more than r²SCAN's do, so it probably exaggerates differences between layers. The slab's free faces can set its gap. The melt's height is fixed by an assumed volume for each oxide, which the added thickness mostly repeats.", "note": "This is one small glass. Its step scatters from glass to glass by 0.6 to 1.2 V, depending on the layer, so only the mean of many is a prediction. A state's shares are as our DFT code divides it among the atoms, and another division would give other shares.", "caution": "Some of these results are doubtful; see the notes after them.", "zero_of_the_shifts": "The blank only adds HfO₂ to HfO₂, which should shift nothing, yet its vacuum step lies 0.41 ± 0.05 V from that of the stack with no layer, for an unknown cause. So the zero of these shifts is unsure by about that much, and those from the blank were mostly more negative than the measured ones. This layer's mean shift is negative from the blank and positive from the stack with no layer, so the calculation doesn't show which way it moves a threshold.", "threshold_shift_of_all_cells_V": {"mean": -0.297, "standard_error": 0.068, "cells": 128, "mean_from_the_stack_with_no_layer": 0.113}, "r2SCAN": {"vacuum_step_hafnia_less_silica_eV": -0.996, "slab_gap_eV": 3.951, "highest_filled_state_shares": {"O": 0.94, "Si": 0.01, "Hf": 0.0, "Dy": 0.03, "Zr": 0.01}, "lowest_empty_state_shares": {"O": 0.28, "Si": 0.02, "Hf": 0.04, "Dy": 0.02, "Zr": 0.65}, "threshold_shift_V": -0.463, "largest_force_left_eV_per_angstrom": 0.074, "dopants": {"Dy": {"effective_coordination_number": 5.58, "oxygen_bond_angstrom": 2.278, "share_of_its_oxygens_on_Si": 0.52, "share_of_its_oxygens_on_Hf": 0.45}, "Zr": {"effective_coordination_number": 5.83, "oxygen_bond_angstrom": 2.095, "share_of_its_oxygens_on_Si": 0.34, "share_of_its_oxygens_on_Hf": 0.66}}, "Si_O_Si_bridges": 39, "oxygens_on_one_Si": 18, "O_O_bonds": 0}, "structure_from_the_learned_potentials": {"cell_angstrom": [10.5, 10.5, 30.0], "elements": "O O O O O O O O O Si O O Si Si O Si Si Si O O O O O O O Si O O O O O Si O O O O O O O O O O Si Si Si O Si O O O Si O O O Si Si O O Si Si Si O Si O Si Si O O Si O Si Si O Hf O O O O O O O Hf Hf O O O Hf Hf O Hf O O O Hf Hf O Hf O O O Hf O O O O O O Hf O O O O Hf O O Hf O Hf Hf O O O O Hf O Hf O O O O O Hf O Hf Hf O Hf Hf O Hf O Hf O O O Dy Dy Zr O O Dy Zr Zr O Zr O Zr O Dy O O O Dy Dy O O O O O O O O O O O O Zr", "tags": "100100010010101110101101110110001101111000110010000000101110111110110000222121121221112121122211111112121211212221111122122112111222221221222122111111111111111111111111111111111", "positions_angstrom": [[2.077, 1.729, 10.328], [7.977, 2.748, 6.808], [0.426, 9.484, 7.39], [0.148, 4.175, 14.107], [2.584, 2.646, 5.68], [4.185, 0.449, 6.141], [9.515, 9.741, 5.203], [2.697, 7.198, 11.827], [2.039, 4.202, 7.706], [7.746, 1.691, 8.003], [0.726, 10.164, 11.773], [6.371, 1.012, 7.546], [3.186, 1.629, 9.138], [0.568, 9.525, 5.764], [5.11, 4.201, 10.879], [5.05, 4.338, 9.254], [1.925, 5.725, 11.484], [9.56, 9.828, 8.178], [4.017, 9.131, 12.992], [1.297, 8.131, 5.266], [8.589, 6.055, 10.138], [4.721, 8.437, 10.529], [8.597, 4.931, 5.566], [8.463, 1.345, 11.684], [7.424, 2.187, 9.502], [1.53, 1.156, 11.744], [0.085, 3.268, 6.178], [0.653, 2.289, 12.404], [5.302, 6.846, 12.632], [8.351, 9.051, 7.422], [9.152, 0.88, 8.008], [5.559, 10.349, 6.799], [4.556, 2.816, 13.362], [0.3, 5.391, 11.718], [2.138, 6.81, 7.442], [9.602, 9.58, 9.739], [10.361, 7.765, 11.326], [5.871, 1.743, 11.643], [1.779, 5.762, 9.863], [9.245, 4.48, 8.15], [2.243, 1.184, 7.832], [7.773, 6.522, 7.517], [9.562, 6.364, 11.418], [4.208, 7.852, 11.975], [9.147, 3.828, 6.642], [1.614, 5.299, 5.383], [5.553, 3.3, 12.162], [8.038, 7.598, 5.18], [1.598, 0.23, 5.43], [6.657, 4.666, 8.777], [1.607, 3.85, 6.188], [4.051, 5.562, 8.7], [10.165, 6.702, 6.546], [6.602, 9.758, 5.659], [7.179, 1.192, 10.777], [1.216, 6.734, 6.107], [2.366, 2.476, 16.081], [6.897, 4.042, 12.724], [5.174, 9.699, 9.614], [2.69, 1.112, 6.263], [2.298, 6.424, 15.55], [2.703, 4.592, 12.233], [9.891, 9.31, 11.279], [6.605, 10.255, 10.212], [9.203, 2.414, 16.188], [8.066, 5.465, 8.698], [4.226, 2.907, 8.866], [8.631, 9.322, 12.258], [8.619, 6.443, 6.144], [5.19, 9.317, 8.031], [2.451, 5.576, 8.454], [8.099, 9.102, 5.81], [5.369, 4.15, 23.002], [3.9, 7.65, 24.39], [2.604, 2.403, 24.765], [7.637, 2.485, 16.743], [5.046, 9.4, 24.815], [6.817, 5.874, 20.978], [4.204, 4.002, 19.532], [7.899, 4.151, 22.812], [9.143, 4.315, 19.045], [6.486, 5.9, 23.293], [1.235, 2.403, 23.29], [4.57, 7.713, 19.601], [8.196, 9.961, 16.22], [1.085, 6.059, 16.641], [1.236, 9.402, 23.287], [5.564, 9.526, 19.309], [10.297, 2.4, 24.816], [2.524, 0.718, 20.621], [7.449, 7.731, 14.839], [2.605, 9.404, 24.762], [2.603, 5.906, 24.764], [3.899, 0.65, 24.392], [7.902, 4.009, 20.66], [1.309, 2.236, 21.087], [5.351, 2.352, 19.45], [6.874, 0.722, 19.081], [6.645, 3.995, 18.996], [3.681, 6.011, 17.946], [2.998, 7.964, 18.101], [2.65, 7.652, 22.805], [6.646, 9.446, 21.168], [5.044, 5.899, 24.815], [9.171, 2.43, 20.763], [7.854, 5.903, 24.769], [3.748, 9.857, 18.363], [2.829, 0.732, 16.937], [0.119, 4.152, 23.003], [4.494, 0.766, 20.368], [0.12, 7.652, 23.002], [10.298, 9.402, 24.815], [9.15, 7.651, 24.395], [6.655, 2.459, 21.138], [9.561, 8.575, 17.796], [8.17, 9.489, 14.171], [10.112, 9.046, 14.702], [7.631, 8.04, 17.105], [3.898, 4.149, 24.393], [7.9, 0.651, 22.81], [1.372, 9.586, 17.9], [7.856, 2.403, 24.77], [7.901, 7.65, 22.811], [0.199, 2.426, 19.321], [1.429, 7.258, 19.13], [6.487, 2.402, 23.295], [9.201, 9.272, 21.041], [1.607, 10.41, 15.528], [1.558, 9.534, 20.984], [2.649, 0.652, 22.806], [5.371, 0.652, 23.003], [9.152, 0.65, 24.394], [0.121, 0.651, 22.999], [1.235, 5.903, 23.289], [7.964, 7.681, 20.794], [5.046, 2.4, 24.82], [6.487, 9.401, 23.292], [8.244, 0.567, 20.663], [5.373, 7.65, 23.002], [9.149, 4.151, 24.396], [7.855, 9.404, 24.768], [5.215, 5.803, 19.188], [2.647, 4.152, 22.808], [10.297, 5.902, 24.817], [9.955, 0.45, 19.467], [9.943, 5.884, 14.996], [9.216, 2.941, 12.977], [6.833, 5.999, 13.607], [5.947, 9.214, 17.271], [1.4, 6.899, 14.268], [1.776, 9.068, 13.855], [10.337, 10.045, 16.552], [4.671, 0.633, 13.474], [2.086, 1.592, 18.762], [0.031, 5.84, 18.423], [9.611, 6.88, 20.027], [0.154, 8.902, 19.6], [1.145, 4.18, 18.735], [6.277, 0.708, 16.432], [9.556, 3.987, 16.385], [4.093, 0.401, 9.698], [2.993, 7.817, 16.05], [2.954, 3.946, 17.537], [2.204, 3.388, 13.953], [7.283, 5.033, 15.235], [6.563, 0.227, 14.131], [10.166, 1.592, 17.219], [8.916, 6.28, 17.085], [4.263, 0.505, 15.373], [4.678, 1.956, 17.604], [8.675, 6.237, 12.802], [2.68, 0.855, 12.851], [7.232, 8.228, 19.075], [6.419, 6.21, 17.638], [9.205, 1.663, 14.759], [3.097, 5.047, 15.363], [7.686, 4.595, 17.212]]}, "structure_after_r2SCAN": {"cell_angstrom": [10.5, 10.5, 30.0], "elements": "O O O O O O O O O Si O O Si Si O Si Si Si O O O O O O O Si O O O O O Si O O O O O O O O O O Si Si Si O Si O O O Si O O O Si Si O O Si Si Si O Si O Si Si O O Si O Si Si O Hf O O O O O O O Hf Hf O O O Hf Hf O Hf O O O Hf Hf O Hf O O O Hf O O O O O O Hf O O O O Hf O O Hf O Hf Hf O O O O Hf O Hf O O O O O Hf O Hf Hf O Hf Hf O Hf O Hf O O O Dy Dy Zr O O Dy Zr Zr O Zr O Zr O Dy O O O Dy Dy O O O O O O O O O O O O Zr", "tags": "100100010010101110101101110110001101111000110010000000101110111110110000222121121221112121122211111112121211212221111122122112111222221221222122111111111111111111111111111111111", "positions_angstrom": [[2.017, 1.798, 10.315], [7.977, 2.748, 6.808], [0.426, 9.484, 7.39], [-0.053, 4.35, 14.098], [2.584, 2.646, 5.68], [4.185, 0.449, 6.141], [9.515, 9.741, 5.203], [2.56, 7.285, 11.771], [2.039, 4.202, 7.706], [7.746, 1.691, 8.003], [0.571, 10.314, 11.774], [6.371, 1.012, 7.546], [3.146, 1.666, 9.146], [0.568, 9.525, 5.764], [5.028, 4.348, 10.864], [5.041, 4.36, 9.245], [1.844, 5.805, 11.451], [9.56, 9.828, 8.178], [3.761, 9.335, 12.886], [1.297, 8.131, 5.266], [8.566, 6.104, 10.116], [4.618, 8.478, 10.509], [8.597, 4.931, 5.566], [8.225, 1.393, 11.856], [7.446, 2.182, 9.515], [1.342, 1.321, 11.714], [0.085, 3.268, 6.178], [0.42, 2.484, 12.248], [5.097, 7.038, 12.69], [8.351, 9.051, 7.422], [9.152, 0.88, 8.008], [5.559, 10.349, 6.799], [4.428, 2.968, 13.34], [0.225, 5.457, 11.684], [2.138, 6.81, 7.442], [9.555, 9.596, 9.731], [10.323, 7.842, 11.333], [5.698, 1.9, 11.556], [1.73, 5.777, 9.832], [9.245, 4.48, 8.15], [2.243, 1.184, 7.832], [7.773, 6.522, 7.517], [9.511, 6.453, 11.404], [4.016, 8.003, 11.957], [9.147, 3.828, 6.642], [1.614, 5.299, 5.383], [5.429, 3.44, 12.147], [8.038, 7.598, 5.18], [1.598, 0.23, 5.43], [6.657, 4.666, 8.777], [1.607, 3.85, 6.188], [4.051, 5.562, 8.7], [10.165, 6.702, 6.546], [6.602, 9.758, 5.659], [7.044, 1.264, 10.812], [1.216, 6.734, 6.107], [2.102, 2.805, 16.036], [6.763, 4.19, 12.712], [5.105, 9.728, 9.609], [2.69, 1.112, 6.263], [2.012, 6.695, 15.45], [2.631, 4.692, 12.215], [9.804, 9.368, 11.281], [6.497, 10.317, 10.257], [8.977, 2.756, 16.146], [8.066, 5.465, 8.698], [4.223, 2.917, 8.884], [8.497, 9.336, 12.188], [8.619, 6.443, 6.144], [5.19, 9.317, 8.031], [2.451, 5.576, 8.454], [8.099, 9.102, 5.81], [5.016, 4.515, 22.917], [3.547, 8.016, 24.305], [2.251, 2.769, 24.68], [7.404, 2.829, 16.677], [4.693, 9.766, 24.73], [6.478, 6.224, 20.897], [3.908, 4.378, 19.389], [7.546, 4.517, 22.727], [8.814, 4.713, 19.003], [6.133, 6.266, 23.208], [0.882, 2.769, 23.205], [4.22, 8.052, 19.481], [7.932, 10.26, 16.105], [0.856, 6.33, 16.598], [0.883, 9.768, 23.202], [5.262, 9.847, 19.194], [9.944, 2.766, 24.731], [2.214, 1.07, 20.568], [7.295, 7.995, 14.717], [2.252, 9.77, 24.677], [2.25, 6.272, 24.679], [3.546, 1.016, 24.307], [7.556, 4.362, 20.588], [0.986, 2.59, 21.023], [5.032, 2.7, 19.338], [6.571, 1.06, 18.979], [6.344, 4.326, 18.906], [3.41, 6.387, 17.786], [2.671, 8.3, 17.996], [2.296, 8.018, 22.72], [6.313, 9.788, 21.06], [4.691, 6.265, 24.73], [8.834, 2.79, 20.681], [7.501, 6.268, 24.684], [3.474, 10.169, 18.224], [2.575, 1.085, 16.887], [-0.234, 4.518, 22.918], [4.171, 1.113, 20.254], [-0.233, 8.018, 22.917], [9.945, 9.767, 24.73], [8.797, 8.017, 24.31], [6.31, 2.811, 21.05], [9.218, 8.947, 17.771], [7.979, 9.768, 14.055], [9.9, 9.402, 14.656], [7.36, 8.359, 16.999], [3.545, 4.515, 24.308], [7.547, 1.017, 22.726], [1.061, 9.891, 17.856], [7.503, 2.769, 24.685], [7.548, 8.016, 22.726], [-0.103, 2.767, 19.28], [1.129, 7.596, 19.064], [6.134, 2.768, 23.21], [8.852, 9.627, 20.953], [1.335, 10.765, 15.518], [1.232, 9.899, 20.917], [2.296, 1.018, 22.721], [5.018, 1.018, 22.918], [8.799, 1.016, 24.309], [-0.232, 1.017, 22.914], [0.882, 6.269, 23.204], [7.639, 8.029, 20.709], [4.693, 2.766, 24.735], [6.134, 9.767, 23.207], [7.916, 0.929, 20.579], [5.02, 8.016, 22.917], [8.796, 4.517, 24.312], [7.502, 9.77, 24.683], [4.933, 6.172, 19.034], [2.294, 4.518, 22.724], [9.944, 6.268, 24.732], [9.642, 0.805, 19.416], [9.683, 6.087, 14.954], [9.026, 3.181, 12.912], [6.701, 6.218, 13.527], [5.703, 9.557, 17.174], [1.079, 7.14, 14.187], [1.586, 9.328, 13.953], [10.049, 10.394, 16.506], [4.444, 0.828, 13.419], [1.79, 1.928, 18.715], [-0.26, 6.181, 18.381], [9.312, 7.247, 19.977], [-0.162, 9.239, 19.551], [0.838, 4.522, 18.705], [6.039, 1.035, 16.331], [9.361, 4.311, 16.404], [4.017, 0.416, 9.686], [2.647, 8.151, 15.893], [2.617, 4.329, 17.456], [1.97, 3.559, 13.916], [7.227, 5.311, 15.141], [6.322, 0.444, 14.054], [9.907, 1.915, 17.184], [8.67, 6.623, 17.026], [4.007, 0.757, 15.311], [4.408, 2.281, 17.494], [8.574, 6.338, 12.747], [2.422, 1.109, 12.908], [6.841, 8.421, 18.976], [6.123, 6.492, 17.442], [8.986, 1.98, 14.734], [2.825, 5.328, 15.268], [7.448, 4.916, 17.176]]}, "notes_on_the_results": {"known_limit": "Where our DFT code holds a lanthanide's 4f shell in the core, it uses pslibrary's PAW files with an added f projector. That projector was set by agreement with VASP, so a repeat in VASP isn't wholly independent. "}, "run_times": ["melt and quench of 2 cells with the learned potential PET-MAD, 64 runs (177 atoms): 2,281 to 5,021 s each on 4 vCPUs (AMD EPYC, Intel Xeon).", "r²SCAN relaxation in our DFT code, 128 runs (177 atoms): 111 to 1,542 s each on 16 vCPUs (AMD EPYC, Intel Xeon).", "HSE06 single point in our DFT code, 4 runs (177 atoms): 526 to 774 s each on 16 vCPUs (AMD EPYC)."]}